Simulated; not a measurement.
{"formula": "SnO", "space_group": "P2_12_12_1", "property": "dielectric response", "method": {"name": "r²SCAN perturbation theory, at 0 K", "program": "dft", "known_error": "In our tests against measurements, in r²SCAN, electronic permittivities of main-group and closed-shell compounds were typically 4% too high (65 crystals), and static ones under 20 were 4% off (85, mostly measured at room temperature)."}, "notes": ["In our tests on crystals that have gaps under 1.5 eV and no Pb or Bi, the electronic permittivity was up to 40% off.", "The indices and the reflectance, at normal incidence, hold well below the gap and above the vibrations, and the polarisability is by Clausius and Mossotti's relation. A single permittivity is a mean over directions, and the single index and the reflectance follow from the mean electronic permittivity. The principal indices are listed lowest first, and the birefringence is their spread.", "Tensors have x along a and y in the plane of a and b, and a Born tensor is that of the atom at its site's listed position, with a row for each direction of the field. An element's sites are numbered in the structure's order.", "The listed frequencies are harmonic, at Γ and transverse, with each degenerate set given once. Stability away from Γ wasn't calculated.", "The static permittivity is for a cell that keeps its shape, so it leaves out any part from a piezoelectric strain.", "The values leave out spin–orbit coupling."], "caution": "Some of these results are doubtful; see the notes after them.", "structure": {"cell": {"a": 4.979, "b": 5.519, "c": 11.438}, "sites": [["Sn", "4a", 0.148, 0.0026, 0.4841], ["Sn", "4a", 0.2106, 0.6855, 0.7511], ["O", "4a", 0.0111, 0.0465, 0.3088], ["O", "4a", 0.1931, 0.6537, 0.9376]], "relaxed_in": "r²SCAN", "starting_structure": "a calculated one from the Alexandria database"}, "values": {"static_permittivity": 12.8, "electronic_permittivity": 7.21, "ionic_permittivity": 5.54, "refractive_index": 2.69, "principal_refractive_indices": [2.494, 2.603, 2.94], "birefringence": 0.446, "reflectance_below_the_gap": 0.209, "electronic_polarisability_Å3_per_formula_unit": 6.33, "static_permittivity_tensor": [[11.0, 0, 0], [0, 14.3, 0], [0, 0, 13.0]], "electronic_permittivity_tensor": [[6.22, 0, 0], [0, 8.65, 0], [0, 0, 6.77]], "born_charges_e": [{"site": "Sn1", "mean": 2.73, "tensor": [[2.56, 0.41, -0.56], [-0.52, 3.04, 0.17], [-0.51, -0.51, 2.59]]}, {"site": "Sn2", "mean": 2.91, "tensor": [[2.81, -0.01, 0.19], [-0.18, 2.58, 0.56], [-0.04, 0.72, 3.33]]}, {"site": "O1", "mean": -2.86, "tensor": [[-3.03, -1.3, -0.15], [-2.17, -2.75, 0.22], [-0.78, 0.16, -2.79]]}, {"site": "O2", "mean": -2.78, "tensor": [[-2.34, -1.53, 0.23], [-1.2, -2.86, 0.44], [0.33, -0.19, -3.13]]}], "infrared_active_frequencies_cm-1": [29, 66, 74, 83, 88, 95, 106, 114, 123, 127, 147, 164, 169, 191, 200, 202, 226, 250, 286, 300, 309, 372, 376, 383, 389, 438, 456, 489, 492, 505, 569, 578, 594], "permittivity_that_each_adds": [0.06, 0.14, 0.01, 0.0, 0.01, 0.01, 0.05, 0.06, 0.0, 0.07, 0.03, 0.05, 0.05, 0.01, 0.0, 0.01, 0.09, 0.22, 0.23, 0.07, 0.01, 0.0, 0.6, 0.0, 1.1, 1.16, 0.87, 0.02, 0.34, 0.16, 0.01, 0.07, 0.0], "other_optical_frequencies_cm-1": [40, 62, 87, 106, 142, 161, 190, 273, 386, 423, 469, 540], "highest_polar_longitudinal_frequency_cm-1": 612}, "measured": ["Measured on SnO (P4/nmm): refractive index 2.78 (at 589 nm).", "Measured on SnO (tP4, P4/nmm): static permittivity 9.72."], "ground_state": {"method": "r²SCAN", "program": "dft", "energy_above_hull_meV_per_atom": 111, "magnetic_order": "none"}, "notes_on_the_results": {"notes": ["The k-mesh may be coarse for the vibrations. It wasn't refined further, since a small error in their forces would change the static permittivity by under 4%.", "The least direct gap is only 0.93 eV in r²SCAN, whose gaps are usually too narrow, so the electronic permittivity and the figures that grow with it may be too large. In our tests r²SCAN's ε∞ was 7% above measurement in GaAs, but 29% in Cu₂O, whose band edge has d states.", "Of the 5.54 that the ions add to the mean permittivity, 1.16 comes from the vibration at 438 cm⁻¹ (kinetic energy 90% O and 10% Sn), 1.10 from that at 389 cm⁻¹ (92% O) and 0.87 from that at 456 cm⁻¹ (93% O). The lowest vibration that adds 0.1 or more is at 66 cm⁻¹ (89% Sn and 11% O), and adds 0.14. The polar vibrations' mean frequency, weighted by what each adds and taken over inverse squares, is 248 cm⁻¹. That leaves out those under 66 cm⁻¹, which together add only 0.06.", "The lowest optical vibration's kinetic energy is 89% Sn and 11% O, and the highest one's 97% O.", "The remaining notes are on the crystal's structure and ground state.", "Another structure of this formula, a measured one (COD 1100021) in space group P4/nmm, lies 71 meV per atom below the crystal.", "At its size, the gap in r²SCAN is typically 20 to 40% too narrow, by our tests, and can be under half the real one."]}, "run_times": {"this_property": ["r²SCAN DFPT Γ-point phonons, permittivity and Born charges with their ground state (16 atoms, 80 k-points, 288-point k-mesh for the density and further k-points of its own for the field's response): 4.7 min on 16 vCPUs (Intel Xeon)."]}}